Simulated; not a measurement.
{"material": "amorphous SiO₂/largely crystalline HfO₂ with an oxide layer of 50% Al and 50% Sn", "family": "dipole layers between amorphous silica and largely crystalline hafnia", "design": {"dopant": "Al", "codopant": "Sn", "share": 50}, "added_cations_1e14_per_cm2": {"Al": 3.63, "Sn": 3.63}, "method": "Learned potentials made this structure. NEP89 quenched the two films, and PET-MAD relaxed them, and then, with every mass set to 25 u, melted the middle of the stack at 5000 K, held it at 3200 K for 4.5 ps, cooled it to 1400 K in 9 ps and then to 100 K, and relaxed it. r²SCAN at 500 eV (PAW, Γ point, dipole correction) then relaxed it for up to 12 steps, towards 0.12 eV/Å. Atoms tagged 0 stayed where the potentials put them, and those tagged 2 moved as one body. The undoped stacks' and crystalline oxides' values were calculated beforehand in the DFT code, with the same PAW files. A threshold shift is the vacuum step of a blank, which is the same stack with a layer of HfO₂, less this stack's.", "check_against_measurements": "This method missed its check: for six elements, differences between mean shifts were 0.32 V off, where 0.25 was allowed and predicting no change gives 0.44. That supports a large change's direction, and not its size. The other quantities are unchecked. Measured with Al alone, in other stacks: +40 mV for each 10¹⁴/cm² (Suarez-Segovia et al., IEEE Electron Device Letters), and +0.12 V for 0.56 nm of its oxide (Zheng et al., IEEE Transactions on Electron Devices, 2022). No measured shift was compared for Sn.", "limits": "There is no silicon channel, gate metal or fixed charge, and the layer was put at the interface by hand. The potentials have no explicit long-range electrostatics. PET-MAD's energies favour large dipoles more than r²SCAN's do, so it probably exaggerates differences between layers. The slab's free faces can set its gap. The melt's height is fixed by an assumed volume for each oxide, which the added thickness mostly repeats.", "note": "This is one small glass. Its step scatters from glass to glass by 0.6 to 1.2 V, depending on the layer, so only the mean of many is a prediction. A state's shares are as the DFT code divides it among the atoms, and another division would give other shares.", "zero_of_the_shifts": "The blank only adds HfO₂ to HfO₂, which should shift nothing, yet its vacuum step lies 0.26 ± 0.05 V from that of the stack with no layer, for an unknown cause. So the zero of these shifts is unsure by about that much, and those from the blank were mostly more negative than the measured ones.", "threshold_shift_of_all_cells_V": {"mean": 0.034, "standard_error": 0.079, "cells": 118, "mean_from_the_stack_with_no_layer": 0.298}, "r2SCAN": {"vacuum_step_hafnia_less_silica_eV": -1.68, "slab_gap_eV": 3.268, "highest_filled_state_shares": {"O": 0.94, "Si": 0.01, "Hf": 0.01, "Sn": 0.03, "Al": 0.02}, "lowest_empty_state_shares": {"O": 0.55, "Si": 0.05, "Hf": 0.07, "Sn": 0.33, "Al": 0.01}, "threshold_shift_V": 0.714, "largest_force_left_eV_per_angstrom": 0.546, "dopants": {"Al": {"effective_coordination_number": 4.32, "oxygen_bond_angstrom": 1.802, "share_of_its_oxygens_on_Si": 0.33, "share_of_its_oxygens_on_Hf": 0.47}, "Sn": {"effective_coordination_number": 4.29, "oxygen_bond_angstrom": 2.053, "share_of_its_oxygens_on_Si": 0.6, "share_of_its_oxygens_on_Hf": 0.27}}, "Si_O_Si_bridges": 40, "oxygens_on_one_Si": 16, "O_O_bonds": 1}, "HSE06_on_that_structure": {"vacuum_step_hafnia_less_silica_eV": -1.793, "slab_gap_eV": 4.097}, "structure_from_the_learned_potentials": {"cell_angstrom": [10.5, 10.5, 29.0], "elements": "O Si Si Si O O O Si O O O O O O O Si O O Si Si O O Si O O Si O O Si O Si O Si O Si O O O Si O O O O O Si Si O O O Si O O O O Si O O Si O O O O O Si O Si O Si Si Si O O O O Hf O O O Hf Hf O Hf O Hf Hf O O Hf O O O O Hf O O O O Hf Hf O O O Hf O O Hf O O O O Hf O Hf Hf O O Hf Hf Hf O O O O O O O O O Hf O O Hf Hf Hf Hf O O O O Hf O O O O Sn Sn O Al O O O Al Sn Al O O O O O O Sn O Al O O O", "tags": "0001010110010101001110110111000101111000000100001001010101111010110001011212121111122222121211121222222211212221121212112122121111212212112221111111111111111111111111", "positions_angstrom": [[7.743, 0.365, 5.664], [9.655, 6.299, 8.283], [7.18, 1.645, 6.539], [8.509, 6.716, 11.179], [1.966, 5.513, 5.866], [2.674, 4.002, 9.719], [10.245, 7.582, 7.498], [2.148, 9.074, 10.392], [1.085, 10.231, 10.892], [6.762, 8.245, 5.47], [7.498, 1.3, 8.117], [9.511, 1.245, 10.455], [8.402, 5.485, 7.633], [1.954, 1.24, 15.971], [0.429, 5.288, 8.205], [8.162, 0.721, 11.22], [3.124, 0.401, 6.891], [3.268, 7.054, 7.629], [8.755, 9.09, 13.367], [2.237, 3.725, 11.24], [8.442, 0.01, 12.6], [9.973, 4.476, 5.913], [5.701, 5.898, 10.987], [4.578, 0.907, 12.143], [5.882, 6.712, 7.457], [1.7, 6.633, 12.158], [0.162, 6.735, 17.695], [7.336, 10.228, 10.214], [1.796, 0.036, 7.761], [5.55, 1.588, 6.34], [4.544, 6.226, 8.215], [1.689, 7.576, 10.791], [3.195, 3.532, 8.307], [9.393, 6.792, 9.786], [1.483, 2.791, 15.666], [1.377, 3.546, 17.125], [10.084, 9.342, 14.226], [1.057, 1.199, 8.655], [6.973, 10.341, 8.666], [4.412, 6.795, 5.331], [4.245, 4.676, 7.833], [9.366, 8.758, 5.479], [4.045, 2.17, 8.416], [6.043, 4.247, 10.837], [7.913, 9.271, 6.059], [8.308, 4.665, 6.235], [7.144, 5.593, 5.432], [2.264, 9.379, 8.806], [2.375, 3.567, 14.588], [2.872, 6.86, 6.051], [5.365, 10.351, 8.308], [4.622, 6.324, 9.83], [7.734, 9.245, 7.708], [3.601, 9.328, 11.02], [6.051, 6.814, 5.846], [1.235, 2.426, 11.112], [7.751, 3.126, 6.209], [5.917, 9.16, 14.545], [5.38, 6.109, 12.511], [2.639, 9.873, 13.426], [5.172, 9.039, 13.074], [1.903, 3.441, 7.295], [8.71, 7.971, 12.165], [0.908, 4.65, 6.772], [1.518, 5.081, 11.738], [3.953, 9.964, 12.479], [0.64, 10.018, 6.79], [0.274, 8.526, 6.298], [4.538, 0.976, 7.458], [0.639, 1.166, 10.277], [1.712, 7.989, 5.661], [7.288, 2.099, 11.488], [5.501, 3.03, 14.03], [2.148, 5.777, 21.848], [9.934, 2.112, 19.584], [10.122, 2.282, 21.642], [4.356, 2.807, 16.291], [2.149, 9.277, 21.851], [7.235, 0.319, 18.382], [4.197, 5.885, 19.538], [7.498, 8.858, 14.367], [10.194, 6.008, 19.395], [8.69, 5.236, 11.802], [3.615, 9.276, 23.248], [6.279, 0.533, 22.147], [7.394, 2.284, 21.849], [4.867, 5.782, 21.664], [6.279, 7.531, 22.147], [6.144, 9.185, 18.085], [4.91, 0.53, 23.621], [3.482, 4.033, 20.004], [7.725, 4.033, 23.665], [10.02, 9.3, 19.486], [7.776, 0.926, 16.417], [0.61, 3.926, 19.843], [7.392, 9.283, 21.852], [2.971, 7.042, 13.1], [3.615, 2.276, 23.249], [8.872, 2.281, 23.229], [10.164, 7.532, 23.596], [7.724, 0.534, 23.664], [10.12, 5.78, 21.641], [3.614, 5.776, 23.246], [4.866, 9.282, 21.665], [8.283, 5.568, 18.841], [1.852, 0.618, 17.819], [2.467, 7.526, 23.665], [8.587, 9.25, 18.023], [2.467, 4.026, 23.664], [4.91, 7.528, 23.622], [1.035, 0.526, 22.13], [6.141, 3.941, 19.974], [2.021, 7.645, 17.941], [1.035, 4.026, 22.127], [6.039, 7.376, 19.938], [2.466, 0.526, 23.669], [6.946, 4.37, 17.982], [8.872, 5.78, 23.229], [4.748, 2.443, 19.545], [6.108, 2.091, 18.028], [10.165, 4.028, 23.597], [3.569, 3.528, 12.098], [10.162, 0.531, 23.597], [4.91, 4.03, 23.623], [3.343, 7.641, 20.074], [4.868, 2.283, 21.666], [5.709, 0.497, 19.979], [0.836, 9.342, 17.981], [4.635, 9.015, 19.461], [2.159, 7.973, 15.955], [2.15, 2.275, 21.851], [7.496, 7.566, 18.462], [1.034, 7.527, 22.127], [8.871, 9.281, 23.229], [9.12, 2.408, 16.503], [7.394, 5.782, 21.85], [2.301, 5.672, 18.634], [8.613, 0.558, 19.851], [7.725, 7.531, 23.663], [6.279, 4.032, 22.147], [10.12, 9.281, 21.642], [0.841, 7.65, 20.02], [0.806, 0.558, 20.016], [7.413, 3.533, 16.128], [8.186, 3.833, 10.382], [6.015, 1.925, 15.824], [7.002, 6.744, 10.538], [4.513, 6.761, 13.848], [5.54, 0.075, 15.19], [5.001, 4.969, 17.854], [6.83, 6.354, 16.982], [4.047, 3.812, 14.909], [5.355, 2.692, 12.106], [2.133, 3.867, 18.714], [8.891, 7.63, 19.933], [8.645, 3.085, 18.4], [4.436, 5.516, 15.132], [3.326, 9.864, 18.296], [4.184, 7.327, 17.813], [5.229, 7.802, 15.175], [1.4, 8.534, 14.28], [2.866, 2.096, 18.785], [5.088, 6.431, 16.57], [10.434, 2.716, 15.118], [0.534, 7.128, 13.137], [10.35, 1.344, 17.761]]}, "structure_after_r2SCAN": {"cell_angstrom": [10.5, 10.5, 29.0], "elements": "O Si Si Si O O O Si O O O O O O O Si O O Si Si O O Si O O Si O O Si O Si O Si O Si O O O Si O O O O O Si Si O O O Si O O O O Si O O Si O O O O O Si O Si O Si Si Si O O O O Hf O O O Hf Hf O Hf O Hf Hf O O Hf O O O O Hf O O O O Hf Hf O O O Hf O O Hf O O O O Hf O Hf Hf O O Hf Hf Hf O O O O O O O O O Hf O O Hf Hf Hf Hf O O O O Hf O O O O Sn Sn O Al O O O Al Sn Al O O O O O O Sn O Al O O O", "tags": "0001010110010101001110110111000101111000000100001001010101111010110001011212121111122222121211121222222211212221121212112122121111212212112221111111111111111111111111", "positions_angstrom": [[7.743, 0.365, 5.664], [9.655, 6.299, 8.283], [7.18, 1.645, 6.539], [8.5, 6.666, 11.15], [1.966, 5.513, 5.866], [2.734, 3.945, 9.766], [10.245, 7.582, 7.498], [2.118, 9.005, 10.352], [1.095, 10.176, 10.893], [6.762, 8.245, 5.47], [7.498, 1.3, 8.117], [9.556, 1.204, 10.518], [8.402, 5.485, 7.633], [1.73, 0.803, 15.705], [0.429, 5.288, 8.205], [8.178, 0.684, 11.215], [3.124, 0.401, 6.891], [3.268, 7.054, 7.629], [8.673, 9.031, 13.349], [2.246, 3.693, 11.271], [8.346, -0.034, 12.62], [9.973, 4.476, 5.913], [5.748, 5.815, 10.882], [4.483, 0.896, 11.868], [5.882, 6.712, 7.457], [1.672, 6.593, 12.046], [0.468, 5.999, 17.351], [7.37, 10.198, 10.203], [1.796, 0.036, 7.761], [5.55, 1.588, 6.34], [4.544, 6.226, 8.215], [1.59, 7.517, 10.684], [3.195, 3.532, 8.307], [9.418, 6.775, 9.794], [1.276, 2.354, 15.323], [1.103, 3.106, 16.8], [10.014, 9.301, 14.205], [1.057, 1.199, 8.655], [6.973, 10.341, 8.666], [4.412, 6.795, 5.331], [4.245, 4.676, 7.833], [9.366, 8.758, 5.479], [4.045, 2.17, 8.416], [6.055, 4.169, 10.644], [7.913, 9.271, 6.059], [8.308, 4.665, 6.235], [7.144, 5.593, 5.432], [2.264, 9.379, 8.806], [2.132, 3.182, 14.283], [2.872, 6.86, 6.051], [5.365, 10.351, 8.308], [4.616, 6.311, 9.826], [7.734, 9.245, 7.708], [3.583, 9.181, 10.969], [6.051, 6.814, 5.846], [1.319, 2.346, 11.148], [7.751, 3.126, 6.209], [5.819, 8.97, 14.451], [5.506, 5.942, 12.43], [2.687, 9.886, 13.344], [5.232, 9.108, 12.947], [1.903, 3.441, 7.295], [8.681, 7.915, 12.158], [0.908, 4.65, 6.772], [1.442, 5.022, 11.712], [3.969, 9.942, 12.334], [0.64, 10.018, 6.79], [0.274, 8.526, 6.298], [4.538, 0.976, 7.458], [0.676, 1.125, 10.283], [1.712, 7.989, 5.661], [7.308, 2.069, 11.418], [5.458, 2.79, 13.822], [1.974, 5.478, 21.587], [9.683, 1.778, 19.354], [9.947, 1.983, 21.38], [4.097, 2.569, 15.934], [1.974, 8.979, 21.59], [7.026, 0.047, 18.079], [4.276, 5.587, 19.275], [7.426, 8.75, 14.359], [10.052, 5.66, 19.249], [8.664, 5.187, 11.772], [3.44, 8.978, 22.987], [6.104, 0.235, 21.885], [7.22, 1.986, 21.588], [4.692, 5.484, 21.403], [6.104, 7.233, 21.885], [5.938, 8.881, 17.883], [4.735, 0.232, 23.36], [3.187, 3.926, 19.46], [7.55, 3.735, 23.404], [9.79, 9.033, 19.24], [7.607, 0.687, 16.188], [0.394, 3.599, 19.557], [7.217, 8.984, 21.59], [3.041, 6.957, 12.811], [3.44, 1.977, 22.987], [8.697, 1.983, 22.968], [9.989, 7.233, 23.334], [7.549, 0.236, 23.403], [9.945, 5.482, 21.38], [3.439, 5.478, 22.985], [4.692, 8.983, 21.404], [8.29, 5.278, 18.412], [1.598, 0.277, 17.584], [2.292, 7.227, 23.403], [8.383, 8.963, 17.747], [2.292, 3.728, 23.403], [4.735, 7.229, 23.36], [0.86, 0.228, 21.868], [5.885, 3.751, 19.7], [2.011, 7.534, 17.747], [0.86, 3.728, 21.865], [5.902, 7.055, 19.68], [2.292, 0.228, 23.408], [6.845, 4.072, 17.682], [8.697, 5.482, 22.967], [4.538, 2.184, 19.264], [5.878, 1.855, 17.77], [9.99, 3.73, 23.336], [3.613, 3.609, 12.18], [9.988, 0.233, 23.336], [4.735, 3.732, 23.361], [3.225, 7.236, 19.78], [4.693, 1.985, 21.404], [5.478, 0.235, 19.684], [0.558, 8.997, 17.695], [4.491, 8.745, 19.282], [2.101, 7.946, 15.805], [1.975, 1.977, 21.589], [7.326, 7.29, 18.168], [0.859, 7.229, 21.865], [8.696, 8.982, 22.968], [8.98, 2.115, 16.23], [7.219, 5.483, 21.588], [1.616, 5.405, 18.154], [8.374, 0.23, 19.594], [7.55, 7.232, 23.402], [6.104, 3.734, 21.886], [9.945, 8.983, 21.38], [0.675, 7.348, 19.697], [0.602, 0.244, 19.743], [7.281, 3.262, 15.889], [8.285, 3.783, 10.326], [5.786, 1.702, 15.568], [7.022, 6.697, 10.452], [4.455, 6.511, 13.626], [5.345, -0.235, 15.286], [4.895, 4.657, 17.529], [6.676, 6.076, 16.711], [3.822, 3.519, 14.462], [5.368, 2.632, 11.873], [1.856, 3.475, 18.357], [8.751, 7.294, 19.62], [8.406, 2.736, 18.195], [4.227, 5.228, 14.843], [2.996, 9.411, 18.198], [4.034, 6.93, 17.544], [5.139, 7.546, 14.947], [1.373, 8.639, 14.154], [2.678, 1.756, 18.52], [4.939, 6.09, 16.258], [10.232, 2.252, 14.786], [0.596, 7.136, 13.109], [10.134, 1.014, 17.537]]}, "run_times": ["melt and quench of 2 cells with the learned potential PET-MAD, 64 runs (166 atoms): 2,218 to 4,771 s each on 4 vCPUs (AMD EPYC, Intel Xeon).", "r²SCAN relaxation, 128 runs (166 atoms): 93 to 1,556 s each on 16 vCPUs (AMD EPYC, Intel Xeon).", "HSE06 single point, 4 runs (166 atoms): 420 to 564 s each on 16 vCPUs (AMD EPYC)."]}